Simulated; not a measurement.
{"formula": "EuGe", "space_group": "Cmcm", "property": "magnetic ground state among collinear orders", "method": {"name": "r²SCAN", "program": "dft", "known_error": "On compounds whose moments are Eu's in our tests, it told rightly whether a magnet has a net moment or is an antiferromagnet in 40 of 65, gave a net moment to 25 of the 51 antiferromagnets, and gave moments to all 6 that have no magnetic order. Its competing phases and elements may have used one too. Put on one zero, their energies agreed within 0.13 meV per atom in nine of ten, but about one magnetic run in fifty ended in another state."}, "notes": ["The moments are spins alone, and a site's is that within a sphere whose radius is about 0.4 of its atom's shortest bond.", "The polarisation is averaged over about 0.1 eV.", "Eu's filled 4f levels lie too high, and can add states of one spin at the Fermi level, so the polarisation may be far too large.", "r²SCAN puts Eu's filled 4f levels too high, which narrows the gap of a compound of divalent Eu or closes it, and its volume can be 5% too small.", "r²SCAN can choose the wrong magnetic order in a metal."], "caution": "Some of these results are doubtful; see the notes after them.", "values": {"magnetic_order": "ferromagnetic", "kind_of_order_is_decided_in_this_method": true, "net_moment_μB_per_formula_unit": 7.16, "magnetisation_T": 1.6, "site_moments_μB": {"Eu": 6.84, "Ge": -0.04}, "spin_polarisation_at_fermi_level_percent": 82, "list_of_orders": [{"order": "parallel spins", "energy_meV_per_magnetic_atom": 0}, {"order": "spins opposed in all of the Eu–Eu pairs at 3.72 Å, none at 3.94 Å and all at 6.04 Å", "energy_meV_per_magnetic_atom": 22}, {"order": "spins opposed in 1/4 of the Eu–Eu pairs at 3.72 Å, 1/4 at 3.94 Å and half at 6.04 Å", "energy_meV_per_magnetic_atom": 31}, {"order": "spins opposed in none of the Eu–Eu pairs at 3.72 Å, half at 3.94 Å and half at 6.04 Å", "energy_meV_per_magnetic_atom": 39}]}, "structure": {"cell": {"a": 4.619, "b": 11.157, "c": 4.059}, "sites": [["Eu", "4c", 0, 0.1396, 0.25], ["Ge", "4c", 0, 0.4275, 0.25]], "relaxed_in": "r²SCAN", "starting_structure": "a calculated one from the Materials Project"}, "measured": ["The measured magnetic order is antiferromagnetic, at low temperature (quoted by Das et al., arXiv:1207.3935, 2012).", "A real order can be non-collinear, or repeat over a longer distance than any of the few arrangements that are calculated."], "ground_state": {"method": "r²SCAN", "program": "dft", "energy_above_hull_meV_per_atom": 0}, "notes_on_the_results": {"notes": ["By their coarse meshes of k-points, the list's energies can be several meV off.", "This is the lowest state found from ten collinear starts. The list's distances and energies, per Eu, are from rougher runs with fewer k-points, on the structure relaxed from parallel spins. With the two compared states relaxed and with the full k-points, the best other state lies 21 meV per Eu higher. The list leaves out further states, from +43 up."]}}